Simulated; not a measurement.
{"formula": "LaMnSbO6", "space_group": "P312", "property": "surface energy and band edges", "of": {"face": "(0 0 0 1)", "termination": "half a plane of La, with 3 O at 1.53 Å beneath it as cut"}, "method": {"name": "r²SCAN+U (U = 1.7 eV on Mn) on a slab, with HSE06 for the band edges that are marked so", "program": "dft", "known_error": "Magnets with a gap are untested, and on ten faces of other crystals ionisation energies were on average 0.8 eV too low in r²SCAN and 0.4 eV off in HSE06, and up to 1.7 and 1.1 too low. No slab in those tests had a U."}, "notes": ["The slab was started in the crystal's magnetic order, and no other was tried at the face.", "The band edges are the crystal's own, and leave out the face's states in the gap.", "The moments are sizes, for each element's outermost atoms, however deep those lie. Each is within a sphere whose radius is about 0.4 of its atom's shortest bond, so a change in that bond at the face changes the value by that alone.", "The cut leaves half of one plane on each side, and a face that ends in a whole plane can have very different values.", "The cut breaks 13.2 La–O (2.45 Å) bonds per nm², for the two new faces together.", "With a U, the d or f electrons at a face may have several states, and no other was sought.", "The slab is bare and stoichiometric. A learned potential (PET-OMat) chose its cut and starting positions, from which r²SCAN+U relaxed it, with its middle held. A reconstruction may have been missed.", "The values leave out spin–orbit coupling.", "The remaining notes are on the crystal's structure and ground state.", "In our tests on oxides, the gap in r²SCAN with a U missed measured ones by 0.5 eV on average, and was about as often too wide as too narrow.", "r²SCAN+U can choose the wrong magnetic order, or give one to a crystal that really has none."], "structure": {"cell": {"a": 5.13, "c": 5.225}, "sites": [["La", "1a", 0, 0, 0], ["Mn", "1d", "1/3", "2/3", 0.5], ["Sb", "1f", "2/3", "1/3", 0.5], ["O", "6l", 0.0107, 0.379, 0.2926]], "relaxed_in": "r²SCAN+U (U = 1.7 eV on Mn)", "starting_structure": "a calculated one, made by putting other elements into a structure from the Materials Project or the Crystallography Open Database and relaxing it with the learned potential PET-OMat", "slab": {"atoms": 54, "thickness_A": 15.7, "surface_cell": {"a": 5.13, "b": 8.89, "gamma": 90.0}}}, "values": {"surface_energy_J_per_m2": 1.4, "ionisation_energy_eV": 4.78, "electron_affinity_eV": 1.78, "ionisation_energy_hse06_eV": 5.55, "electron_affinity_hse06_eV": 1.27, "gap_at_face_eV": 2.32, "filled_surface_states_above_valence_top_eV": 0.54, "empty_surface_states_below_conduction_bottom_eV": 0.15, "tensile_surface_stress_averaged_over_directions_N_per_m": -1.6, "outer_atoms_move_out_from_slab_middle_A": {"La": -0.58}, "moment_within_spheres_of_topmost_atoms_μB": {"Mn": 2.56}, "their_moment_within_spheres_in_the_crystal_μB": {"Mn": 2.63}}, "ground_state": {"method": "r²SCAN+U", "program": "dft", "energy_above_hull_meV_per_atom": 0, "magnetic_order": "antiferromagnetic"}, "run_times": {"this_property": ["The learned potential PET-OMat, first guess at the structure, which DFT may not use (18 atoms): 7 s on 4 vCPUs (Intel Xeon).", "The learned potential PET-OMat, screening and relaxations of candidate slabs, 5 runs: from 75 s (at most 96 atoms, 1 face) to 6.5 min (at most 96 atoms, 9 faces) on 16 vCPUs (AMD EPYC), summing to 19 min.", "r²SCAN+U single point, 14 runs (spin-polarised): from 25 s (36 atoms, 6 k-points, cell with vacuum) to 11 min (54 atoms, 88 k-points, cell with vacuum) on 16 vCPUs (AMD EPYC), summing to 41 min.", "r²SCAN+U single point, 4 runs (18 atoms, spin-polarised): from 23 s (48 k-points) to 33 s (60 k-points) on 4 vCPUs (AMD EPYC), summing to 1.9 min.", "r²SCAN+U single point (90 atoms, 64 k-points, spin-polarised, cell with vacuum): 6.4 min on 32 vCPUs (AMD EPYC).", "r²SCAN+U relaxation in a fixed cell, 7 runs (spin-polarised, cell with vacuum): from 46 s (36 atoms, 8 k-points, 5 steps) to 38 min (90 atoms, 25 k-points, 27 steps) on 16 vCPUs (AMD EPYC), summing to 52 min.", "r²SCAN+U single point with band energies, 2 runs (spin-polarised, cell with vacuum): 1.8 min (54 atoms, 12 k-points, bands at 22 k-points) and 4.3 min (108 atoms, 6 k-points, bands at 14 k-points) on 16 vCPUs (AMD EPYC).", "r²SCAN+U single point with band energies, 2 runs (18 atoms, bands at 1 k-point, spin-polarised): 16 s (30 k-points) and 16 s (32 k-points) on 4 vCPUs (AMD EPYC).", "HSE06 single point with band energies (18 atoms, 30 k-points, bands at 2 k-points, spin-polarised): 73 s on 16 vCPUs (AMD EPYC).", "HSE06 single point, 3 runs (spin-polarised, cell with vacuum): from 2.0 min (36 atoms, 6 k-points) to 8.9 min (54 atoms, 9 k-points) on 16 vCPUs (AMD EPYC), summing to 16 min.", "Together these used 40 vCPU-hours.", "These runs were for 4 cuts of its faces together."]}}